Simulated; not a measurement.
{"material": "amorphous Sb₅₈Ge₅S₂₈Se₉", "family": "selector and phase-change alloys", "design": {"base": "Sb", "second": "Ge", "second_percent": 5, "third": "S", "third_percent": 28, "fourth": "Se", "fourth_percent": 9}, "nominal_atomic_percent": {"Ge": 5.0, "S": 28.0, "Sb": 58.0, "Se": 9.0}, "method": "One cell of this glass, which learned potentials quenched from the melt and DFT then relaxed. One cell's values scatter about the glass's. The melts were cooled under a load, which was chosen to bring six trial glasses near their measured densities. So fast a quench leaves more disorder than a real glass has, and the composition may really crystallise or unmix. The cells were relaxed in r²SCAN+rVV10 at one k-point, without spin, first by VASP and then more tightly by our DFT code, which moved this cell's atoms by up to 0.41 Å. The density, the neighbours, the spectrum and HSE06's levels are our DFT code's, of the cells as it left them. The moduli, the formation energy and any dielectric constant are VASP's, of the cells as VASP had left them. A cell counts as relaxed if no force is over 0.15 eV/Å. A learned potential proposes how the ions follow a strain or a field, and directions in which it slides are pinned. That can leave one cell's modulus a fifth too high. The moduli are Voigt's averages, an upper bound. Neighbours are counted within 0.4 Å of the sum of their covalent radii but not across four-membered rings, and their means are over the atoms. The mean bond length averages each kind of bond's median. The formation energy is from the elements' crystals and molecules, whose runs had their own cutoff and k-meshes, with no correction. The electrons' responses are plain r²SCAN's. The spectrum is our DFT code's, of independent electrons on a 2×2×2 mesh, with the empty bands raised by HSE06's shift. Tauc's line is fitted where α is 100,000 to 400,000 per cm. The index is at 1550 nm, from that spectrum alone. The index leaves out the defects' absorption, below the Tauc gap or under 0.25 eV in r²SCAN. A nearly gapless cell's index can be a fifth from the others'. In plain r²SCAN this cell's gap is 0.56 eV at Γ, but 0.16 eV on the spectrum's mesh, so a gap at Γ overstates its band gap.", "check_against_measurements": {"summary": "Against measurements on chalcogenide films and glasses, this method's mean error, and its root-mean-square error in a change, were: density 3% low and 4% (32 cases, and 1 with no value); Young's modulus 14% low and 20% (32 cases); index 7% high and 11% (18 cases); dielectric constant κ 4% high and 24% (8 cases, and 2 with no value); Tauc gap 22% low and 29% (27 cases). Over amorphous materials of all sorts, they were 1% high and 2% for 50 bond lengths, and 1% high and 13% for 53 coordination numbers. Between like materials the Tauc gap did no better than predicting no change. There were too few cases to judge dielectric constant κ. No formation energy or thermal conductivity was compared. The check didn't have our DFT code's relaxation, spectra and levels, so the errors with those are untested.", "properties": {"density": {"bar": "met", "least_change_taken_as_resolved": "10%"}, "Young's modulus": {"bar": "missed, with an error in a change of 20%, against a bar of 13% and 44% for predicting no change", "least_change_taken_as_resolved": "22%"}, "refractive index": {"bar": "missed, with an error in a change of 11%, against a bar of 3.5% and 22% for predicting no change", "least_change_taken_as_resolved": "13%"}, "mean bond length": {"bar": "missed, with an error in a change of 2.7% among films, against a bar of 2% and 22% for predicting no change", "least_change_taken_as_resolved": "4%"}, "mean coordination number": {"bar": "missed, with an error in a change of 13% (15% among films), against a bar of 10% and 69% for predicting no change", "least_change_taken_as_resolved": "17%"}}, "failed": {"Tauc gap, between like materials": "an error in a change of 29%, against a bar of 9% and 24% for predicting no change"}}, "atoms_in_the_cell": {"Ge": 5, "S": 28, "Sb": 58, "Se": 9}, "density_g_per_cm3": 5.131, "youngs_modulus_gpa": null, "mean_coordination": 2.72, "mean_bond_length_angstrom": 2.664, "formation_energy_ev_per_atom": -0.062, "refractive_index": 4.289, "tauc_gap_ev": 0.502, "bulk_modulus_gpa": null, "shear_modulus_gpa": null, "hse06_gap_between_levels_at_gamma_ev": 0.736, "failures": ["It gave no response to a field. As VASP had left it, its ε∞ was very uneven or far too large, as a level in the gap can make it, and is left out."], "structure_from_the_learned_potential": {"cubic_cell_side_angstrom": 14.225, "positions_angstrom": {"Ge": [[0.297, 0.672, 12.043], [11.025, 0.375, 12.566], [9.77, 12.603, 13.397], [5.305, 2.166, 4.982], [10.155, 11.199, 2.465]], "S": [[7.433, 3.526, 1.289], [13.004, 0.971, 3.479], [13.961, 4.404, 2.759], [8.226, 12.717, 6.87], [1.434, 0.101, 10.173], [4.71, 13.918, 13.325], [3.244, 2.474, 12.123], [3.519, 1.725, 6.192], [11.325, 9.879, 3.816], [11.546, 1.48, 0.26], [11.287, 11.527, 0.519], [10.46, 4.669, 2.844], [6.083, 3.165, 10.05], [9.918, 13.074, 3.574], [13.669, 2.733, 11.58], [8.274, 10.166, 1.833], [12.811, 13.405, 11.917], [11.118, 0.71, 6.349], [6.613, 10.627, 13.009], [0.414, 3.486, 6.124], [5.102, 4.113, 3.914], [0.428, 10.838, 12.795], [9.614, 6.96, 8.643], [9.679, 4.436, 6.068], [5.925, 0.797, 3.318], [13.763, 8.935, 1.525], [8.932, 1.041, 9.277], [1.369, 5.32, 13.378]], "Sb": [[6.35, 14.078, 7.659], [11.748, 7.81, 2.474], [5.576, 7.342, 3.315], [7.545, 10.012, 8.574], [8.156, 1.837, 2.957], [13.901, 3.564, 13.939], [2.044, 4.426, 8.781], [5.7, 5.693, 12.905], [13.942, 2.731, 8.412], [4.411, 12.6, 6.038], [2.092, 11.83, 0.12], [3.358, 11.616, 10.561], [4.477, 9.242, 11.871], [10.209, 13.486, 8.147], [1.6, 1.398, 4.62], [1.486, 0.543, 0.227], [8.506, 4.743, 8.196], [3.248, 5.45, 4.941], [10.808, 2.152, 10.509], [8.411, 7.749, 2.559], [12.066, 7.718, 11.366], [12.544, 3.788, 4.722], [6.01, 12.329, 0.471], [4.084, 1.712, 9.924], [2.153, 3.817, 2.863], [0.572, 7.374, 6.502], [2.396, 9.994, 4.397], [8.228, 4.587, 4.005], [9.938, 7.786, 6.356], [12.179, 13.265, 4.864], [13.097, 13.978, 1.308], [1.375, 7.799, 2.808], [4.799, 10.825, 8.258], [5.37, 2.949, 13.91], [6.76, 8.011, 10.473], [7.226, 1.999, 11.888], [9.975, 4.298, 0.343], [2.998, 8.64, 0.53], [13.782, 13.417, 8.755], [5.544, 13.558, 11.013], [12.392, 6.658, 5.195], [11.749, 10.242, 10.107], [0.316, 10.69, 9.326], [4.742, 10.005, 2.777], [2.967, 4.981, 11.525], [8.938, 10.57, 11.831], [3.937, 8.461, 6.949], [14.188, 6.431, 9.159], [14.0, 10.137, 6.537], [4.15, 6.111, 1.048], [4.859, 6.537, 8.913], [6.714, 8.768, 6.014], [8.409, 6.722, 14.098], [10.457, 8.745, 13.548], [0.967, 11.913, 2.804], [0.62, 8.348, 12.933], [6.566, 11.326, 4.627], [11.171, 10.211, 7.285]], "Se": [[2.273, 7.9, 10.807], [12.241, 5.529, 13.813], [0.687, 13.485, 6.436], [2.851, 13.687, 3.093], [7.104, 2.052, 6.5], [12.254, 4.689, 8.618], [6.382, 5.636, 7.013], [8.133, 13.83, 0.363], [9.164, 3.862, 11.639]]}}, "structure_relaxed_by_dft": {"cubic_cell_side_angstrom": 14.299, "positions_angstrom": {"Ge": [[0.366, 0.605, 12.315], [11.187, 0.359, 12.74], [9.759, 12.745, 13.426], [5.361, 2.297, 4.918], [10.256, 11.386, 2.422]], "S": [[7.432, 3.735, 1.222], [13.154, 1.045, 3.554], [14.155, 4.39, 2.616], [8.298, 12.776, 6.921], [1.41, 14.214, 10.449], [4.664, 13.884, 13.313], [3.293, 2.352, 12.22], [3.649, 1.863, 6.221], [11.546, 9.988, 3.569], [11.63, 1.486, 0.368], [11.279, 11.657, 0.438], [10.533, 4.953, 2.779], [6.066, 2.984, 9.953], [10.055, 13.241, 3.558], [13.783, 2.599, 11.676], [8.262, 10.431, 1.981], [12.978, 13.358, 12.386], [11.09, 0.827, 6.375], [6.584, 10.638, 13.265], [0.446, 3.708, 6.231], [5.169, 4.301, 3.942], [0.856, 10.944, 12.982], [9.678, 7.288, 8.11], [9.919, 4.295, 6.084], [5.858, 1.005, 3.144], [13.92, 9.194, 1.388], [9.083, 0.552, 9.642], [1.489, 5.201, 13.623]], "Sb": [[6.491, 14.24, 7.668], [11.893, 8.014, 2.036], [5.736, 7.545, 3.202], [7.561, 10.101, 8.638], [8.133, 1.986, 2.854], [13.85, 3.605, 13.996], [1.827, 4.539, 8.965], [5.642, 5.615, 12.825], [13.924, 2.8, 8.435], [4.482, 12.728, 6.168], [2.257, 11.947, 0.493], [3.267, 11.416, 10.522], [4.394, 9.079, 11.864], [10.375, 13.476, 8.064], [1.596, 1.381, 4.783], [1.55, 0.55, 0.418], [8.729, 4.969, 8.117], [3.074, 5.382, 4.872], [10.9, 1.961, 10.599], [8.502, 7.993, 2.413], [11.004, 7.521, 10.64], [12.758, 4.167, 4.687], [6.03, 12.459, 0.513], [4.022, 1.573, 9.984], [2.162, 3.552, 2.846], [0.507, 7.47, 7.05], [2.522, 9.934, 4.56], [8.433, 4.672, 4.106], [10.256, 7.88, 5.768], [12.262, 13.471, 4.968], [13.193, 14.057, 1.411], [1.753, 7.531, 3.167], [4.812, 10.802, 8.257], [5.461, 2.936, 13.939], [6.807, 8.022, 10.449], [7.179, 1.882, 11.835], [9.993, 4.47, 0.318], [3.026, 8.565, 0.616], [13.684, 13.415, 9.207], [5.431, 13.374, 11.036], [12.967, 7.045, 4.908], [11.285, 10.243, 9.864], [14.176, 10.577, 9.688], [4.771, 10.243, 2.837], [2.905, 4.933, 11.658], [8.768, 10.709, 11.957], [4.111, 8.366, 6.924], [13.93, 6.558, 9.653], [14.098, 10.221, 6.825], [4.296, 6.108, 1.041], [4.984, 6.416, 8.912], [6.882, 8.893, 6.047], [8.41, 6.887, 14.043], [10.505, 8.72, 13.285], [0.91, 11.862, 3.041], [0.533, 8.512, 13.427], [6.591, 11.44, 4.683], [11.193, 10.338, 6.945]], "Se": [[2.484, 7.686, 10.719], [12.287, 5.66, 13.695], [0.436, 13.607, 6.903], [2.796, 13.693, 3.309], [7.313, 1.958, 6.242], [12.208, 4.704, 8.94], [6.539, 5.579, 6.941], [8.152, 13.983, 0.345], [9.165, 3.607, 11.709]]}}, "structure_as_vasp_had_left_it": {"cubic_cell_side_angstrom": 14.312, "positions_angstrom": {"Ge": [[0.39, 0.629, 12.234], [11.214, 0.326, 12.647], [9.809, 12.727, 13.399], [5.306, 2.25, 4.996], [10.246, 11.374, 2.406]], "S": [[7.459, 3.701, 1.352], [13.114, 1.042, 3.463], [14.122, 4.431, 2.645], [8.303, 12.827, 6.832], [1.405, 0.073, 10.296], [4.711, 13.904, 13.329], [3.334, 2.345, 12.237], [3.546, 1.788, 6.229], [11.516, 10.044, 3.653], [11.649, 1.455, 0.275], [11.317, 11.631, 0.43], [10.511, 4.943, 2.887], [6.158, 3.065, 10.08], [10.027, 13.245, 3.523], [13.767, 2.637, 11.679], [8.278, 10.384, 1.92], [13.03, 13.363, 12.283], [11.097, 0.835, 6.298], [6.646, 10.648, 13.23], [0.475, 3.687, 6.19], [5.16, 4.241, 3.992], [0.655, 10.797, 13.012], [9.695, 7.315, 8.202], [9.863, 4.254, 6.215], [5.902, 0.919, 3.268], [14.016, 8.936, 1.542], [9.056, 0.831, 9.441], [1.49, 5.144, 13.627]], "Sb": [[6.428, 14.156, 7.658], [11.902, 7.999, 2.245], [5.668, 7.496, 3.25], [7.448, 10.208, 8.644], [8.158, 1.92, 2.966], [13.842, 3.554, 14.03], [1.939, 4.484, 8.99], [5.816, 5.692, 12.955], [13.964, 2.829, 8.407], [4.435, 12.72, 6.057], [2.197, 11.835, 0.349], [3.295, 11.601, 10.531], [4.446, 9.298, 11.927], [10.328, 13.574, 8.042], [1.538, 1.387, 4.719], [1.584, 0.487, 0.334], [8.707, 5.025, 8.236], [3.103, 5.405, 4.839], [10.961, 2.029, 10.549], [8.475, 7.966, 2.502], [11.18, 7.554, 10.798], [12.741, 4.124, 4.726], [6.06, 12.452, 0.491], [4.145, 1.627, 9.996], [2.135, 3.606, 2.817], [0.576, 7.546, 7.009], [2.48, 9.969, 4.493], [8.408, 4.618, 4.211], [10.16, 7.914, 5.848], [12.25, 13.475, 4.896], [13.206, 14.047, 1.327], [1.51, 7.642, 3.05], [4.68, 10.811, 8.198], [5.582, 2.99, 14.059], [6.74, 8.116, 10.466], [7.278, 1.909, 11.937], [10.043, 4.408, 0.407], [3.012, 8.524, 0.635], [13.694, 13.492, 9.118], [5.537, 13.458, 11.037], [12.89, 7.004, 5.012], [11.39, 10.251, 9.936], [14.269, 10.674, 9.64], [4.765, 10.21, 2.784], [2.98, 4.835, 11.712], [8.875, 10.7, 11.878], [3.997, 8.326, 6.886], [14.124, 6.536, 9.617], [14.073, 10.284, 6.775], [4.302, 6.063, 1.08], [4.944, 6.457, 8.959], [6.837, 8.882, 6.086], [8.468, 6.836, 14.148], [10.534, 8.752, 13.333], [0.9, 11.871, 2.945], [0.74, 8.281, 13.177], [6.584, 11.398, 4.651], [11.162, 10.369, 7.011]], "Se": [[2.389, 7.847, 10.948], [12.278, 5.61, 13.762], [0.438, 13.647, 6.799], [2.765, 13.724, 3.195], [7.171, 2.013, 6.449], [12.3, 4.79, 8.822], [6.497, 5.605, 7.025], [8.21, 13.957, 0.338], [9.274, 3.634, 11.795]]}}, "notes_on_the_results": {"why_null": "Values of youngs_modulus_gpa, bulk_modulus_gpa and shear_modulus_gpa that aren't known to be sound are left out."}, "run_times": ["melt and quench on a learned NEP in LAMMPS, and an anneal on PET-MAD-S 1.6, 6 runs (100 atoms): 1,325 to 1,787 s each on 4 vCPUs (AMD EPYC).", "r²SCAN+rVV10 relaxation in our DFT code, 6 runs (100 atoms): 68 to 155 s each on 8 vCPUs (AMD EPYC).", "r²SCAN optical spectrum and HSE06 levels in our DFT code, 6 runs (100 atoms): 123 to 151 s each on 16 vCPUs (AMD EPYC, Intel Xeon)."]}